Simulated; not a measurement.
{"formula": "NiCu3Ga", "space_group": "Cmcm", "property": "Bader charges", "method": {"name": "r²SCAN, with Bader's analysis of the density", "program": "our DFT code", "known_error": "In our tests on over 100 crystals, our DFT code's and VASP's mean charges of an element differed by 0.01 e in the median, and by about 0.3 e at most, in perchlorates, where our DFT code's match a calculation with all the electrons."}, "notes": ["A Bader charge is not an oxidation state: in a salt it's usually smaller, and in an alloy it also counts how the atoms share the space.", "Our own script averages the atoms' charges, and gives any maximum of the density on a bond between two like atoms of a non-metal or metalloid to those atoms.", "Electrons between the atoms, as in an electride, count as an atom's unless the density has a maximum there."], "structure": {"cell": {"a": 4.212, "b": 11.506, "c": 4.923}, "sites": [["Ni", "4c", 0, 0.1083, 0.25], ["Cu", "4c", 0, 0.5008, 0.25], ["Cu", "8f", 0, 0.3085, 0.5021], ["Ga", "4c", 0, 0.8873, 0.25]], "relaxed_in": "r²SCAN", "starting_structure": "a calculated one from the Alexandria database"}, "values": {"mean_charges_e": {"Ni": -0.16, "Cu": -0.04, "Ga": 0.29}, "mean_basin_volumes_Å3": {"Ni": 12.3, "Cu": 11.6, "Ga": 12.7}}, "ground_state": {"method": "r²SCAN", "program": "our DFT code", "energy_above_hull_meV_per_atom": 107, "magnetic_order": "none"}, "run_times": {"this_property": ["Our DFT code, r²SCAN single point with Bader charges (10 atoms, 756 k-points): 90 s on 4 vCPUs (Intel Xeon)."]}}